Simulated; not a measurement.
{"formula": "Cu2ZnSnTe3Se", "space_group": "Cm", "property": "relaxed structure and formation energy", "method": {"name": "r²SCAN+rVV10", "program": "dft", "known_error": "On compounds with a large volume per atom in our tests, it missed measured formation enthalpies by 0.06 eV per atom and volumes by 1.7% on average. Its competing phases and elements may have used any of our builds. Put on one zero, their energies agreed within 0.13 meV per atom in nine of ten, but about one magnetic run in fifty ended in another state."}, "notes": ["A learned potential took the relaxation's first steps, and DFT finished it. No distortion of lower symmetry was looked for, except any that an order of spins or orbitals brings, so the crystal may be unstable against one.", "The values with spin–orbit coupling rest on a further run, with no atom moved. All the others leave it out.", "The hull is built from a list of measured and predicted phases of these elements, in the same method. Most of those were relaxed by a learned potential and then loosely by DFT, which in a few left the potential's cell as it was.", "In our tests the cohesive energies of 22 transition metals missed by 0.4 eV per atom on average, and a compound carries its elements' errors in proportion.", "A label such as Te1 counts that element's sites, in the structure's order.", "Our list of phases has no other structure of this formula, so none was compared.", "r²SCAN+rVV10 puts Cu's and Ag's filled d levels too high, so such a compound's gap is typically 0.6 to 1.1 eV too narrow, and can close."], "caution": "Some of these results are doubtful; see the notes after them.", "structure": {"cell": {"a": 8.444, "b": 8.486, "c": 7.312, "beta": 125.16}, "sites": [["Cu", "4b", 0, 0.2371, 0], ["Zn", "2a", 0.48, 0, 0.4782], ["Sn", "2a", 0.0043, 0, 0.483], ["Te", "2a", 0.5993, 0, 0.2122], ["Te", "4b", 0.1306, 0.2619, 0.7618], ["Se", "2a", 0.1218, 0, 0.2209]], "relaxed_in": "r²SCAN+rVV10", "before_relaxation": {"source": "a calculated one from the Open Quantum Materials Database", "space_group": "Cm", "cell": {"a": 8.571, "b": 8.576, "c": 7.414, "beta": 125.26}, "sites": [["Cu", "4b", 0, 0.2381, 0], ["Zn", "2a", 0.478, 0, 0.4802], ["Sn", "2a", 0.0025, 0, 0.4818], ["Te", "2a", 0.5968, 0, 0.2133], ["Te", "4b", 0.1314, 0.2618, 0.7645], ["Se", "2a", 0.1202, 0, 0.2193]]}}, "values": {"formation_energy_eV_per_atom": -0.291, "energy_above_hull_meV_per_atom": 42, "cohesive_energy_eV_per_atom": 3.24, "band_gap_eV": 0.0, "states_at_fermi_level_per_eV_per_atom": 0.02, "unenhanced_sommerfeld_coefficient_mJ_per_K2_per_mol_of_atoms": 0.05, "density_g_per_cm3": 5.99, "volume_Å3_per_atom": 26.77, "magnetic_order": "none", "formation_energy_with_spin_orbit_eV_per_atom": -0.286, "band_gap_with_spin_orbit_eV": 0.0, "states_at_fermi_level_with_spin_orbit_per_eV_per_atom": 0.02, "dimensions_of_bonding": 3, "is_polar": true, "nearest_neighbours_Å": {"Cu–Se": 2.41, "Zn–Se": 2.48, "Cu–Te": 2.55, "Sn–Se": 2.62}, "neighbours": {"Cu": "1 Se at 2.41 Å and 3 Te (2 at 2.55 and 1 at 2.57 Å) [CuSeTe₃ tetrahedron, angles 103 to 117°]", "Zn": "1 Se at 2.48 Å and 3 Te (2 at 2.64 and 1 at 2.66 Å) [ZnSeTe₃ tetrahedron, angles 100 to 115°]", "Sn": "1 Se at 2.62 Å and 3 Te (2 at 2.78 and 1 at 2.80 Å) [SnSeTe₃ tetrahedron, angles 106 to 113°]", "Te1": "2 Cu at 2.57 Å, 1 Zn at 2.66 Å and 1 Sn at 2.80 Å", "Te2": "2 Cu at 2.55 Å, 1 Zn at 2.64 Å and 1 Sn at 2.78 Å", "Se": "2 Cu at 2.41 Å, 1 Zn at 2.48 Å and 1 Sn at 2.62 Å"}, "lowest_mixture_of_other_formulas": [{"formula": "Cu5Sn2Te7", "space_group": "C2", "share_of_atoms": 0.7, "formation_energy_eV_per_atom": -0.16, "structure_is_from": "the Materials Project"}, {"formula": "ZnSe", "space_group": "F-43m", "share_of_atoms": 0.25, "formation_energy_eV_per_atom": -0.828, "structure_is_from": "the Materials Project"}, {"formula": "SnTe", "space_group": "Fm-3m", "share_of_atoms": 0.05, "formation_energy_eV_per_atom": -0.283, "structure_is_from": "the Materials Project"}], "energy_above_that_mixture_meV_per_atom": 42}, "notes_on_the_results": {"notes": ["The states at the Fermi level are averaged over about 0.1 eV. Its bands overlap so little that this average may be what gives it most of them, so they and the Sommerfeld coefficient are only rough.", "Through its 3 Te and 1 Se, Cu shares corners with 4 Cu (Cu–Se/Te–Cu 112 to 121°), 4 Zn and 4 Sn. Through its 3 Te and 1 Se, Zn shares corners with 8 Cu and 4 Sn. Through its 3 Te and 1 Se, Sn shares corners with 8 Cu and 4 Zn.", "The formation energy is relative to fcc Cu, hcp Zn, grey Sn, trigonal Te and trigonal Se.", "No lower state came from starting with parallel spins.", "It has no gap, as the valence and conduction bands overlap, by at least 0.11 eV.", "With spin–orbit coupling it has no gap, as the valence and conduction bands overlap by at least 0.20 eV. Without it there is none, as they overlap by at least 0.11 eV. The two overlaps come from different k-points, so a change in them needn't all be the coupling's."]}, "run_times": {"relaxation_and_ground_state": ["The learned potential PET-MAD, first guess at the structure, which DFT may not use (8 atoms): 13 s on 4 vCPUs (Intel Xeon).", "r²SCAN+rVV10 single point, 6 runs (8 atoms): from 19 s (147 k-points, light settings) to 38 s (147 k-points, spin-polarised, light settings) on 4 vCPUs, summing to 2.9 min.", "r²SCAN+rVV10 relaxation (8 atoms, 100 k-points, 6 steps): 44 s on 4 vCPUs (Intel Xeon Platinum 8488C).", "r²SCAN+rVV10 single point with band energies, 2 runs (8 atoms, 200 k-points): 19 s (bands at 304 k-points) and 42 s (bands at 946 k-points) on 16 vCPUs (AMD EPYC).", "r²SCAN+rVV10 single point with band energies (8 atoms, 200 k-points, bands at 13 k-points): 35 s on 4 vCPUs (Intel Xeon 6975P-C).", "r²SCAN+rVV10 single point with density of states (8 atoms, 100 k-points, 800-point k-mesh for the density of states): 49 s on 4 vCPUs (AMD EPYC 9R45).", "r²SCAN+rVV10+SOC single point with density of states (8 atoms, 100 k-points, 800-point k-mesh for the density of states): 2.2 min on 16 vCPUs (AMD EPYC).", "r²SCAN+rVV10+SOC single point with band energies (8 atoms, 100 k-points, bands at 11 k-points): 48 s on 4 vCPUs (Intel Xeon 6975P-C).", "Together these used 75 vCPU-minutes."]}}